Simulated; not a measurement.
{"formula": "NbPd6Ag", "space_group": "P4/mmm", "property": "Bader charges", "method": {"name": "r²SCAN, with Bader's analysis of the density", "program": "our DFT code", "known_error": "In our tests on over 100 crystals, our DFT code's and VASP's mean charges of an element differed by 0.01 e in the median, and by about 0.3 e at most, in perchlorates, where our DFT code's match a calculation with all the electrons."}, "notes": ["Sites are numbered by element in the order of the structure's list, and are given only where an element's atoms differ by 0.05 e or more.", "A Bader charge is not an oxidation state: in a salt it's usually smaller, and in an alloy it also counts how the atoms share the space.", "Our own script averages the atoms' charges, and gives any maximum of the density on a bond between two like atoms of a non-metal or metalloid to those atoms.", "Electrons between the atoms, as in an electride, count as an atom's unless the density has a maximum there."], "values": {"mean_charges_e": {"Nb": 1.58, "Pd": -0.28, "Ag": 0.1}, "charges_of_unlike_sites_e": {"Pd1": -0.4, "Pd2": -0.12, "Pd3": -0.29}, "mean_basin_volumes_Å3": {"Nb": 12.4, "Pd": 15.9, "Ag": 15.5}}, "structure": {"cell": {"a": 3.95, "c": 7.887}, "sites": [["Nb", "1a", 0, 0, 0], ["Pd", "1c", 0.5, 0.5, 0], ["Pd", "1d", 0.5, 0.5, 0.5], ["Pd", "4i", 0, 0.5, 0.24], ["Ag", "1b", 0, 0, 0.5]], "relaxed_in": "r²SCAN", "starting_structure": "a calculated one from the Alexandria database"}, "ground_state": {"method": "r²SCAN", "program": "our DFT code", "energy_above_hull_meV_per_atom": 0, "magnetic_order": "none"}, "run_times": {"this_property": ["Our DFT code, r²SCAN single point with Bader charges (8 atoms, 810 k-points): 21 s on 4 vCPUs (AMD EPYC)."]}}